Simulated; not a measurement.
{"formula": "YIr3P2", "space_group": "C2/m", "property": "plasma frequency and Fermi velocity", "method": {"name": "r²SCAN", "program": "The DFT code and BoltzTraP2 26.3.1", "known_error": "In our tests on 28 metals, its plasma frequencies missed the measured ones by 13% in the median and were mostly too high, most of all in the magnets Fe and FeSn, at 1.7 and 2.6 times the measured."}, "notes": ["BoltzTraP2 interpolated the bands from 257 irreducible k-points. The sums over the Fermi surface are at 300 K, without spin–orbit coupling. The plasma frequency is Drude's, unscreened. All electrons are taken to have one mean free path λ, which isn't calculated. Correlations that make electrons heavier are left out."], "structure": {"cell": {"a": 15.784, "b": 3.869, "c": 9.68, "beta": 107.29}, "sites": [["Y", "2a", 0, 0, 0], ["Y", "4i", 0.1518, 0, 0.6899], ["Ir", "2d", 0, 0.5, 0.5], ["Ir", "4i", 0.0411, 0, 0.3195], ["Ir", "4i", 0.2263, 0, 0.3951], ["Ir", "4i", 0.3257, 0, 0.0558], ["Ir", "4i", 0.3674, 0, 0.7914], ["P", "4i", 0.2028, 0, 0.137], ["P", "4i", 0.3641, 0, 0.5491], ["P", "4i", 0.4606, 0, 0.2218]], "relaxed_in": "r²SCAN", "starting_structure": "a calculated one from the Alexandria database"}, "values": {"plasma_frequency_eV": 2.21, "rms_fermi_velocity_1e5_m_per_s": 3.85, "resistivity_times_mean_free_path_1e-16_ohm_m2": 40.6, "lowest_plasma_frequency_eV": 1.31, "highest_plasma_frequency_eV": 2.7, "resistivity_times_mean_free_path_along_best_axis_1e-16_ohm_m2": 25.8, "resistivity_times_mean_free_path_along_worst_axis_1e-16_ohm_m2": 103}, "ground_state": {"method": "r²SCAN", "program": "dft", "energy_above_hull_meV_per_atom": 20, "magnetic_order": "none"}, "notes_on_the_results": {"notes": ["The plasma frequency is 2.70 eV along b, 2.38 at 8° from the normal to the bc plane and 1.31 at 8° from c, with a root mean square of 2.21. On their own k-mesh, these sums have 0.20 states per eV and atom at the Fermi level.", "The resistivity times λ is 25.8 × 10⁻¹⁶ Ω m² along b, 39.3 at 7° from the normal to the bc plane and 103 at 7° from c, with a harmonic mean of 40.6.", "The remaining notes are on the crystal's structure and ground state.", "Another structure of this formula, one built by analogy with a form of YCo₃P₂, in space group Pmmn, lies 8 meV per atom below the crystal."]}, "run_times": {"this_property": ["r²SCAN single point with band energies, 3 runs (18 atoms, 180 k-points): from 17 s (bands at 82 k-points) to 37 s (bands at 257 k-points) on 16 vCPUs (AMD EPYC), summing to 90 s.", "BoltzTraP2, band interpolation and Boltzmann transport, 2 runs (18 atoms, 6 bands): 2 s (82 irreducible k-points) and 2 s (257 irreducible k-points) on 4 vCPUs (Intel Xeon).", "Together these used 24 vCPU-minutes."]}}